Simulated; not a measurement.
{"formula": "NbRh3Zn2", "space_group": "P4/mmm", "property": "relaxed structure and formation energy", "method": {"name": "r²SCAN", "program": "dft", "known_error": "On alloys and other crystals with few anions or none in our tests, it missed measured formation enthalpies by 0.05 eV per atom and volumes by 1.5% on average. Its competing phases and elements may have used any of our builds. Put on one zero, their energies agreed within 0.13 meV per atom in nine of ten, but about one magnetic run in fifty ended in another state."}, "notes": ["A learned potential took the relaxation's first steps, and DFT finished it. No distortion of lower symmetry was looked for, except any that an order of spins or orbitals brings, so the crystal may be unstable against one.", "The hull is built from a list of measured and predicted phases of these elements, in the same method. Most of those were relaxed by a learned potential and then loosely by DFT, which in a few left the potential's cell as it was.", "In our tests the cohesive energies of 22 transition metals missed by 0.4 eV per atom on average, and a compound carries its elements' errors in proportion.", "The states at the Fermi level are averaged over about 0.1 eV.", "A label such as Rh1 counts that element's sites, in the structure's order.", "The formation energy is relative to bcc Nb, fcc Rh and hcp Zn.", "Our list of phases has no other structure of this formula, so none was compared."], "structure": {"cell": {"a": 3.136, "c": 8.741}, "sites": [["Nb", "1a", 0, 0, 0], ["Rh", "1d", 0.5, 0.5, 0.5], ["Rh", "2h", 0.5, 0.5, 0.1692], ["Zn", "2g", 0, 0, 0.3441]], "relaxed_in": "r²SCAN", "before_relaxation": {"source": "a calculated one from the Alexandria database", "space_group": "P4/mmm", "cell": {"a": 3.171, "c": 8.824}, "sites": [["Nb", "1a", 0, 0, 0], ["Rh", "1d", 0.5, 0.5, 0.5], ["Rh", "2h", 0.5, 0.5, 0.1687], ["Zn", "2g", 0, 0, 0.343]]}}, "values": {"formation_energy_eV_per_atom": -0.506, "energy_above_hull_meV_per_atom": 89, "cohesive_energy_eV_per_atom": 4.79, "band_gap_eV": 0.0, "states_at_fermi_level_per_eV_per_atom": 0.45, "unenhanced_sommerfeld_coefficient_mJ_per_K2_per_mol_of_atoms": 1.06, "density_g_per_cm3": 10.28, "volume_Å3_per_atom": 14.33, "magnetic_order": "none", "dimensions_of_bonding": 3, "is_polar": false, "nearest_neighbours_Å": {"Rh–Zn": 2.6, "Nb–Rh": 2.67}, "neighbours": {"Nb": "8 Rh at 2.67 Å, 2 Zn at 3.01 Å and 4 Nb at 3.14 Å", "Rh1": "8 Zn at 2.60 Å and 6 Rh (2 at 2.89 and 4 at 3.14 Å)", "Rh2": "4 Nb at 2.67 Å, 4 Zn at 2.69 Å and 6 Rh (1 at 2.89, 1 at 2.96 and 4 at 3.14 Å)", "Zn": "8 Rh (4 at 2.60 and 4 at 2.69 Å), 1 Zn at 2.72 Å and 1 Nb at 3.01 Å"}, "lowest_mixture_of_other_formulas": [{"formula": "NbRh4Zn3", "space_group": "P4/mmm", "share_of_atoms": 0.667, "formation_energy_eV_per_atom": -0.595, "structure_is_from": "Alexandria"}, {"formula": "NbRh2Zn", "space_group": "I4/mmm", "share_of_atoms": 0.333, "formation_energy_eV_per_atom": -0.595, "structure_is_from": "OQMD"}], "energy_above_that_mixture_meV_per_atom": 89}, "notes_on_the_results": {"notes": ["No lower state came from starting with parallel spins."]}, "run_times": {"relaxation_and_ground_state": ["The learned potential PET-MAD, first guess at the structure, which DFT may not use (6 atoms): 7 s on 4 vCPUs (AMD EPYC).", "r²SCAN single point, 5 runs (6 atoms): from 9 s (384 k-points, light settings) to 16 s (384 k-points, spin-polarised, light settings) on 4 vCPUs (Intel Xeon), summing to 65 s.", "r²SCAN relaxation (6 atoms, 432 k-points, 5 steps): 17 s on 4 vCPUs (Intel Xeon).", "r²SCAN single point with band energies (6 atoms, 486 k-points, bands at 234 k-points): 21 s on 4 vCPUs (Intel Xeon).", "Together these used 7.3 vCPU-minutes."]}}